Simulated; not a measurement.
{"formula": "Sr5Cu2Zn5", "space_group": "C2/m", "property": "plasma frequency and Fermi velocity", "method": {"name": "r²SCAN", "program": "The DFT code and BoltzTraP2 26.3.1", "known_error": "In our tests on 28 metals, its plasma frequencies missed the measured ones by 13% in the median and were mostly too high, most of all in the magnets Fe and FeSn, at 1.7 and 2.6 times the measured."}, "notes": ["BoltzTraP2 interpolated the bands from 11057 irreducible k-points. The sums over the Fermi surface are at 300 K, without spin–orbit coupling. The plasma frequency is Drude's, unscreened. All electrons are taken to have one mean free path λ, which isn't calculated. Correlations that make electrons heavier are left out."], "structure": {"cell": {"a": 16.534, "b": 4.267, "c": 12.062, "beta": 129.43}, "sites": [["Sr", "2a", 0, 0, 0], ["Sr", "4i", 0.3067, 0, 0.4173], ["Sr", "4i", 0.3796, 0, 0.1824], ["Cu", "4i", 0.3899, 0, 0.7387], ["Zn", "2c", 0, 0, 0.5], ["Zn", "4i", 0.0694, 0, 0.3244], ["Zn", "4i", 0.2967, 0, 0.8427]], "relaxed_in": "r²SCAN", "starting_structure": "a calculated one from the Alexandria database"}, "values": {"plasma_frequency_eV": 3.38, "rms_fermi_velocity_1e5_m_per_s": 4.56, "resistivity_times_mean_free_path_1e-16_ohm_m2": 22.3, "lowest_plasma_frequency_eV": 2.93, "highest_plasma_frequency_eV": 3.97, "resistivity_times_mean_free_path_along_best_axis_1e-16_ohm_m2": 16.4, "resistivity_times_mean_free_path_along_worst_axis_1e-16_ohm_m2": 31.6}, "ground_state": {"method": "r²SCAN", "program": "dft", "energy_above_hull_meV_per_atom": 58, "magnetic_order": "none"}, "notes_on_the_results": {"notes": ["The plasma frequency is 3.97 eV along b, 3.15 along a and 2.93 normal to the ab plane, with a root mean square of 3.38. On their own k-mesh, these sums have 0.58 states per eV and atom at the Fermi level.", "The resistivity times λ is 16.4 × 10⁻¹⁶ Ω m² along b, 23.8 at 3° from a and 31.6 at 3° from the normal to the ab plane, with a harmonic mean of 22.3."]}, "run_times": {"this_property": ["r²SCAN single point with band energies, 19 runs (12 atoms, 135 k-points): from 13 s (bands at 69 k-points) to 91 s (bands at 1,580 k-points) on 16 vCPUs (AMD EPYC), summing to 17 min.", "BoltzTraP2, band interpolation and Boltzmann transport, 4 runs (12 atoms, 8 bands): from 3 s (69 irreducible k-points) to 11 s (1,334 irreducible k-points) on 4 vCPUs (AMD EPYC), summing to 25 s.", "BoltzTraP2, band interpolation and Boltzmann transport, 2 runs (12 atoms, 8 bands): 39 s (3,989 irreducible k-points) and 6.4 min (11,057 irreducible k-points) on 32 vCPUs.", "Together these used 8.4 vCPU-hours."]}}